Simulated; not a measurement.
{"formula": "FeCuP", "space_group": "P4/nmm", "property": "magnetic ordering temperature, exchange couplings and magnons", "method": {"name": "r²SCAN linear response, with a classical Monte Carlo", "program": "The DFT code and UppASD 6.0.2"}, "notes": ["The spins are turned slightly, with all the electrons free to relax, and the energy is mapped on E = −Σ J e·e over pairs of unit vectors, so a positive J favours parallel spins.", "The response is on a k-mesh of 686 points, with 132 empty bands and a smearing of 0.1 eV.", "The model leaves out anisotropy, which can hold a collinear order against a small gain.", "The Curie–Weiss temperature is much rougher than an ordering temperature, and can have the wrong sign where couplings compete.", "A coupling's neighbours are the number of such pairs that an atom of its first site has, on average.", "The remaining notes are on the crystal's structure and ground state.", "r²SCAN puts the magnetic metals Cr, Fe and Co too low in energy beside many of their compounds, so one that has been made can seem unstable, most of all where that element is among its competing phases.", "In square sheets of Fe in tetrahedra, r²SCAN gives moments that are too large, and often a gap. Real crystals with such sheets are mostly metals, with smaller moments or, as in FeSe and LiFeAs, no magnetic order.", "r²SCAN can give a metal moments that are too large, or that the real one lacks, and can choose the wrong order."], "caution": "Some of these results are doubtful; see the notes after them.", "structure": {"origin_choice": 2, "cell": {"a": 3.607, "c": 5.548}, "sites": [["Fe", "2a", 0.75, 0.25, 0], ["Cu", "2c", 0.25, 0.25, 0.3516], ["P", "2c", 0.25, 0.25, 0.7591]], "relaxed_in": "r²SCAN", "starting_structure": "a guess, made by putting other elements into a known structure and scaling its cell"}, "values": {"neel_temperature_K": null, "mean_field_temperature_K": null, "curie_weiss_temperature_K": -693, "model_keeps_the_order": false, "magnon_bandwidth_meV": null, "mean_spins_with_what_they_induce_μB": {"Fe": 1.08}, "chief_couplings": [{"pair": "Fe–Fe", "distance_Å": 2.55, "neighbours": 2, "spins": "opposed", "J_meV": -58.0}, {"pair": "Fe–Fe", "distance_Å": 2.55, "neighbours": 2, "spins": "parallel", "J_meV": 1.5}, {"pair": "Fe–Fe", "distance_Å": 3.61, "neighbours": 4, "spins": "opposed", "J_meV": -5.1}, {"pair": "Fe–Fe", "distance_Å": 5.1, "neighbours": 2, "spins": "parallel", "J_meV": -13.6}, {"pair": "Fe–Fe", "distance_Å": 5.1, "neighbours": 2, "spins": "parallel", "J_meV": -1.5}, {"pair": "Fe–Fe", "distance_Å": 5.7, "neighbours": 4, "spins": "parallel", "J_meV": 1.6}, {"pair": "Fe–Fe", "distance_Å": 5.7, "neighbours": 4, "spins": "opposed", "J_meV": -1.5}, {"pair": "Fe–Fe", "distance_Å": 6.11, "neighbours": 4, "spins": "opposed", "J_meV": -2.5}, {"pair": "Fe–Fe", "distance_Å": 6.11, "neighbours": 4, "spins": "parallel", "J_meV": -1.0}, {"pair": "Fe–Fe", "distance_Å": 7.21, "neighbours": 4, "spins": "parallel", "J_meV": 1.3}]}, "ground_state": {"method": "r²SCAN", "program": "dft", "energy_above_hull_meV_per_atom": 114, "magnetic_order": "antiferromagnetic"}, "notes_on_the_results": {"notes": ["With all its spins parallel, the crystal lies 22 meV per spin above this order in r²SCAN, which is far less than in the model. So its spins don't follow the model, and none of these values can be relied on.", "In this calculation it is a metal.", "All of one atom's couplings add up to: Fe +135 meV. In such a sum each counts as positive where it favours this order. The model fades them out between 7 and 14 Å, and each sum is of the faded ones, though the chief couplings are given whole. Pairs that the crystal's symmetry relates have different couplings in this order, which no Heisenberg model on a rigid lattice would give. One cause may be that the order strains the cell, so that the pairs' lengths differ from those listed by up to 0.07 Å. The couplings are therefore averaged for all but the magnons, and then add up to: Fe −7.76 meV. In the model, parallel spins lie 86 meV per spin above this order, with the structure held.", "Cooled in UppASD, the model ends in another collinear order, 44 meV per spin below this order. In that state the Fe–Fe pairs at 2.55 Å that are parallel in this order have a mean cosine of −1.00, and the Fe–Fe pairs at 3.61 Å that are opposed in this order have a mean cosine of +1.00.", "In a classical Monte Carlo (UppASD) the cooled state orders at 149 K, against 311 K in mean field. Since that state isn't the collinear order that was calculated, neither of its temperatures is given as a value. Couplings from small turns may not hold so far from the calculated order, so they suggest only that turning some spins would lower it. Moments this small change their size as they turn, which the model leaves out, so the temperatures may be wrong by a factor of two or more.", "The remaining notes are on the crystal's structure and ground state.", "In its magnetic order, a distortion strains the crystal by up to 1.3%, which is averaged out in the structure that is given."]}, "run_times": {"this_property": ["r²SCAN single point (12 atoms, 96 k-points, spin-polarised, light settings): 13 s on 4 vCPUs (Intel Xeon).", "r²SCAN single point with exchange couplings (12 atoms, 686 k-points, spin-polarised): 68 min on 16 vCPUs (Intel Xeon).", "UppASD, classical Heisenberg Monte Carlo temperature scan with the model's ground state and spin waves (4 spins and 672 couplings per cell, supercells of some thousands of spins): 46 s on 16 vCPUs (AMD EPYC).", "Together these used 18 vCPU-hours."]}}